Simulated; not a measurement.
{"formula": "SrTcF6", "space_group": "R-3m", "property": "relaxed structure and formation energy", "method": {"name": "r²SCAN", "program": "dft", "known_error": "On oxides and halides in our tests, it missed measured formation enthalpies by 0.07 eV per atom and volumes by 1% on average. Its competing phases and elements may have used any of our builds. Put on one zero, their energies agreed within 0.13 meV per atom in nine of ten, but about one magnetic run in fifty ended in another state."}, "notes": ["The hull is built from a list of measured and predicted phases of these elements, in the same method. Most of those were relaxed by a learned potential and then loosely by DFT, which in a few left the potential's cell as it was.", "In our tests the cohesive energies of 22 transition metals missed by 0.4 eV per atom on average, and a compound carries its elements' errors in proportion.", "The density takes Tc's mass number as 98.", "The formation energy is relative to fcc Sr (ferromagnetic in r²SCAN, unlike the real metal; the moments lower that metal by about 8 meV per Sr atom), hcp Tc and F₂ molecules.", "Technetium has no stable isotope, so this crystal is radioactive.", "r²SCAN can choose the wrong magnetic order, or give one to a crystal that really has none."], "caution": "Some of these results are doubtful; see the notes after them.", "values": {"formation_energy_eV_per_atom": -3.167, "energy_above_hull_meV_per_atom": 7, "cohesive_energy_eV_per_atom": 4.83, "band_gap_eV": 2.69, "gap_is_direct": false, "least_direct_gap_eV": 4.13, "density_g_per_cm3": 4.64, "volume_Å3_per_atom": 13.4, "magnetic_order": "ferromagnetic", "kind_of_order_is_decided_in_this_method": false, "net_moment_μB_per_formula_unit": 3.0, "dimensions_of_bonding": 3, "is_polar": false, "nearest_neighbours_Å": {"Tc–F": 1.94, "Sr–F": 2.66}, "neighbours": {"Sr": "12 F (6 at 2.66 and 6 at 2.79 Å)", "Tc": "6 F at 1.94 Å [TcF₆ octahedron, angles 85 to 95°]", "F": "1 Tc at 1.94 Å and 2 Sr at 2.66 and 2.79 Å"}, "shortest_distances_of_other_pairs_Å": {"Sr–Tc": 3.56}, "lowest_mixture_of_other_formulas": [{"formula": "TcF4", "space_group": "Fdd2", "share_of_atoms": 0.625, "formation_energy_eV_per_atom": -2.376, "structure_is_from": "our own calculations"}, {"formula": "SrF2", "space_group": "Fm-3m", "share_of_atoms": 0.375, "formation_energy_eV_per_atom": -4.24, "structure_is_from": "the Materials Project"}], "energy_above_that_mixture_meV_per_atom": -91}, "structure": {"cell": {"a": 7.225, "c": 7.112}, "sites": [["Sr", "3a", 0, 0, 0], ["Tc", "3b", 0, 0, 0.5], ["F", "18h", 0.1208, 0.8792, 0.6703]], "relaxed_in": "r²SCAN", "before_relaxation": {"source": "a calculated one from the Alexandria database", "space_group": "C2/m", "cell": {"a": 6.118, "b": 7.717, "c": 5.025, "beta": 100.26}, "sites": [["Sr", "2a", 0, 0, 0], ["Tc", "2d", 0, 0.5, 0.5], ["F", "4i", 0.2147, 0, 0.6241], ["F", "8j", 0.132, 0.3306, 0.7759]]}}, "notes_on_the_results": {"notes": ["DFT reaches this structure both by itself and after a learned potential has taken the relaxation's first steps. No distortion of lower symmetry was looked for, except any that an order of spins or orbitals brings, so the crystal may be unstable against one.", "Another state ties with parallel spins, which are shown by convention.", "The lowest orders that were compared lie within 1 meV per magnetic atom of each other, so in this method the crystal would order only below about 10 K, if at all, unless other pairs of spins couple more strongly.", "The crystal's relaxation began in space group C2/m with 8 atoms in the primitive cell, and ended within 0.03 Å of the higher symmetry of space group R-3m.", "Through its 12 F, Sr shares faces with 2 Tc, edges with 6 Sr, and corners with 6 Tc. Through its 6 F, Tc shares faces with 2 Sr, and corners with 6 Sr.", "The crystal lies 7 meV per atom above another structure of this formula, one built by analogy with a form of BaIrF₆, in space group R-3. That structure has a formation energy of −3.174 eV per atom and 12.9 Å³ per atom, and is listed with 8 atoms in its primitive cell. On its own mesh of k-points, that structure's gap is 2.7 eV in r²SCAN (a full calculation may find another magnetic order, and a gap that differs by about 1 eV).", "The magnetic order is undecided, since the lowest states are too close to rank with confidence.", "The gap depends on the order: in r²SCAN and on the same k-points, another state, with opposed spins and no net moment, has a gap that is 0.20 eV wider.", "The band gap runs from the top of the valence bands at the zone-boundary point k = (0.5, 0.5, 0) in the majority spin to the bottom of the conduction bands at the zone-boundary point k = (0.5, 0.5, 0) in the other. The least direct gap within one spin lies at the zone-boundary point k = (0.5, 0.5, 0). Here k is in the reciprocal axes of the conventional cell.", "Without a U, the gap in r²SCAN of a compound with moments on an open d shell can be several times too narrow."]}, "run_times": {"relaxation_and_ground_state": ["The learned potential PET-MAD, first guess at the structure, which DFT may not use (8 atoms): 15 s on 4 vCPUs (AMD EPYC).", "r²SCAN single point, 9 runs: from 5 s (8 atoms, 60 k-points, light settings) to 24 s (32 atoms, 16 k-points, spin-polarised, light settings) on 4 vCPUs (Intel Xeon), summing to 1.8 min.", "r²SCAN single point (16 atoms, 180 k-points, spin-polarised): 39 s on 16 vCPUs (Intel Xeon).", "r²SCAN relaxation, 3 runs (spin-polarised): from 8 s (16 atoms, 48 k-points, 8 steps) to 12 s (8 atoms, 360 k-points, 2 steps) on 16 vCPUs, summing to 32 s.", "r²SCAN relaxation, 2 runs (8 atoms, 60 k-points, spin-polarised): 13 s (2 steps) and 22 s (7 steps) on 4 vCPUs (Intel Xeon).", "r²SCAN single point with band energies, 3 runs (8 atoms, 360 k-points, spin-polarised): from 6 s (bands at 48 k-points) to 9 s (bands at 34 k-points) on 16 vCPUs, summing to 24 s.", "Together these used 36 vCPU-minutes."]}}